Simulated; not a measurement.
{"property": "hyperfine couplings of a paramagnetic defect, as ESR and ENDOR would see them", "host": "θ-Al₂O₃", "formula": "Al2O3", "defect": "Ga on a site of Al next to Mg on a site of Al", "symbol": "Ga_Al–Mg_Al", "charge": 1, "spin_S": "1", "lies_on": "site 1 of Al's 2 kinds (4 O at a mean 1.77 Å in the crystal) and site 2 of Al's 2 kinds (6 O at a mean 1.93 Å in the crystal)", "method": "Every coupling is calculated by DFT, and not measured, in the plane-wave PAW program VASP 6.6.1 (a patched build), with the tensors as in Szász, Hornos, Marsman and Gali (Phys. Rev. B 88, 075202). Each is under its method's name: the screened hybrid HSE06; DD-PBE0, an unscreened hybrid with a share of 1/ε∞ = 0.332 of exact exchange (with ε∞ from r²SCAN in our DFT code); the meta-GGA r²SCAN; or the GGA PBEsol. With less exact exchange a trapped carrier tends to spread further. The cell has 190 sites, on r²SCAN's lattice from our DFT code, with the Γ point alone, a cutoff of 405 eV and the PAW files Al_GW, Ga_d_GW, Mg_pv and O. The starting structure and the spin came from an earlier search over sites, shapes and spins, in r²SCAN and HSE06 in our DFT code. HSE06 relaxed it at that spin, aiming at forces under 0.05 eV/Å. Each method was then made self-consistent at that one structure and spin, from HSE06's orbitals. The contact term includes VASP's perturbative term for the core's polarisation at O, which VASP finds with a GGA's potential in every method. It leaves out the frozen core's polarisation at Al, Ga and Mg. No zero-field splitting is given, since this method can't give one for spins on heavier atoms or on separate anions. The calculation is scalar-relativistic, with no spin–orbit coupling, and so has no g shift and no orbital term. It has no vibrations either. Nuclear spins, moments and abundances are from EasySpin's table, after Stone (IAEA INDC(NDS)-0658 and 0650).", "lab_check": "For nuclei other than transition-metal guests' own, the method passed its check against 73 measured couplings of 45 centres: HSE06's median error in a coupling's size was 7%, with 65 within 30%. DD-PBE0's was 7%, r²SCAN's 10% and PBEsol's 19%. HSE06's median error in 16 measured quadrupole couplings' sizes was 8%, and 58 of 71 centres had the point group of their source's model. Signs weren't checked, and many of the measured values were read from abstracts or from others' tables. Another 8 measured centres have no finished calculation.", "known_error": "In tests in HSE06 on a few centres, the largest coupling of the atom with the most spin changed by up to 7% in a cell twice as large (5 centres, in SiC, AlN, Si₃N₄ and HfO₂), by up to 3% with a higher cutoff and finer grids (9 centres), and by under 1% when relaxed further (10). In the first two of those tests, weaker couplings changed by up to 11% and 6%. All of those were at the Γ point. For five more centres in smaller cells of InGaZnO₄, In₂O₃ and ZnO, three of them at a mean-value point, the higher cutoff and finer grids changed none by over 4%. In narrower gaps the spin reaches further, and the errors are larger: for Se⁺ in Si, in PBEsol, 512 sites on a mesh changed the nearest Si's coupling by about 20%, and a weaker one by over a factor of two. Each PAW file was tested on a few small radicals or free ions, against all-electron X2C in PySCF in the same functional, with the coupling's operator by our own code. Each isotope below has VASP's error in a for the worst test with s-like spin, and for the worst with pure p or d spin, whose a comes from polarisation alone, where there was such a test. Those errors are percentages of the all-electron HSE06 value, and a positive one lies on the side away from zero. With p or d spin, much of r²SCAN's and PBEsol's difference from HSE06 in a is this error in the core's treatment, so b and the atoms' spins compare the functionals more fairly. The field gradients weren't tested in that way. Quadrupole couplings of B, Zn, Ga, Ge and In may be somewhat off. Searching 61 defects again, with three times the random moves, found a lower state at 7 of their 183 stable charges (4%).", "definitions": "Couplings are for H = S·A·I, with the state's whole spin S, and include the sign of the isotope's magnetic moment. The isotropic part a is the contact term. The axial part b is half of the dipolar principal value of largest size, so an axial tensor has a + 2b along its axis and a − b across it. At g = 2, 28.0 MHz splits a line by 1 mT. Vzz is the electric field gradient's principal value of largest size, and η is |Vxx − Vyy|/|Vzz|. In the methods other than HSE06, b and Vzz are from the principal values whose axes lie nearest to HSE06's. An atom's spin is the net spin, in electrons, of all the space that is nearer to it than to any other atom, so a vacancy's is shared among its neighbours. The parts by angular momentum are those within its PAW sphere, which misses much of a diffuse orbital and can take in some of a neighbour's. Places are in Å from the defect's middle. They and the axes are in the Cartesian frame of the primitive cell below. A small v is a vacancy.", "notes": ["The quadrupole coupling of Al may be somewhat too small, through its PAW file."], "structure_in_HSE06": {"in_words": "One Ga lies on a 4-fold site of Al, with 4 O at 1.81 to 1.85 Å. One Mg lies on a 6-fold site of Al, with 6 O at 1.94 to 2.12 Å. Those two atoms are 3.23 Å apart.", "atoms_as_element_x_y_z_spin": ["Ga 0.70 0.74 -1.25 0.00", "Mg -0.70 -0.74 1.25 -0.01", "O 0.28 0.72 -3.01 0.00", "O 1.68 2.25 -0.93 0.00", "O 1.65 -0.79 -0.91 0.00", "O -0.64 0.85 0.01 0.00", "O 1.17 -0.73 1.78 0.05", "O -2.65 -0.74 0.73 0.02", "O -0.60 -2.31 -0.04 0.00", "O -1.02 -2.32 2.60 0.80", "O -1.04 0.86 2.61 0.81"]}, "spin_on_all_atoms_by_element": {"HSE06": {"Al": -0.03, "Ga": 0.0, "Mg": -0.01, "O": 2.04}, "DD-PBE0": {"Al": -0.03, "Ga": 0.0, "Mg": -0.01, "O": 2.03}, "r²SCAN": {"Al": -0.04, "Ga": 0.0, "Mg": -0.01, "O": 2.05}, "PBEsol": {"Al": -0.02, "Ga": 0.0, "Mg": -0.01, "O": 2.03}}, "isotopes": {"²⁵Mg": {"I": "5/2", "γ/2π_MHz/T": -2.608, "Q_barn": 0.199, "natural_abundance_percent": 10.0, "tests_on_radicals": {"with s-like spin": {"all_electron_a_in_HSE06_MHz": -177, "VASP's_error_percent": {"HSE06": 0, "r²SCAN": -6, "PBEsol": 0}}, "VASP's_error_in_b_in_HSE06_percent": 1}}, "⁶⁹Ga": {"I": "3/2", "γ/2π_MHz/T": 10.248, "Q_barn": 0.171, "natural_abundance_percent": 60.108, "tests_on_radicals": {"with s-like spin": {"all_electron_a_in_HSE06_MHz": 1783, "VASP's_error_percent": {"HSE06": -1, "r²SCAN": -3, "PBEsol": 0}}, "with pure p spin": {"all_electron_a_in_HSE06_MHz": -310, "VASP's_error_percent": {"HSE06": 22, "r²SCAN": 31, "PBEsol": 5}}, "VASP's_error_in_b_in_HSE06_percent": -2}}, "¹⁷O": {"I": "5/2", "γ/2π_MHz/T": -5.774, "Q_barn": -0.0256, "natural_abundance_percent": 0.038, "tests_on_radicals": {"with s-like spin": {"all_electron_a_in_HSE06_MHz": -275, "VASP's_error_percent": {"HSE06": 3, "r²SCAN": 15, "PBEsol": 6}}, "with pure p spin": {"all_electron_a_in_HSE06_MHz": -58.8, "VASP's_error_percent": {"HSE06": 5, "r²SCAN": 69, "PBEsol": 19}}, "VASP's_error_in_b_in_HSE06_percent": 2}}, "²⁷Al": {"I": "5/2", "γ/2π_MHz/T": 11.103, "Q_barn": 0.1466, "natural_abundance_percent": 100.0, "tests_on_radicals": {"with s-like spin": {"all_electron_a_in_HSE06_MHz": 640, "VASP's_error_percent": {"HSE06": -1, "r²SCAN": -5, "PBEsol": 0}}, "with pure p spin": {"all_electron_a_in_HSE06_MHz": -118, "VASP's_error_percent": {"HSE06": 4, "r²SCAN": 11, "PBEsol": -4}}, "VASP's_error_in_b_in_HSE06_percent": 0}}}, "about_the_shells": "No symmetry was imposed on the runs. The approximate point group has those of the crystal's operations that keep the nearby atoms within 0.07 Å (0.2 Å in a flexible network, if its bonds match), and the main spins and their couplings within 15%, in HSE06 or on a mesh if one was run. Spins and tensors are averaged over it, since the supercell and its k-point often have less symmetry than the defect. Where they split like nuclei by more than that, the group found is too low. A shell is the nuclei of one element that lie about as far from the defect's middle and whose principal values match within about 5% of the largest, by symmetry or by chance. Its values are their mean, and its place, neighbours and axis are those of one of them. Only the defect's own atoms, those with the most spin and the most strongly coupled are given, and none that lies nearly as close to the defect's image in the next cell. The values are for one frozen structure, whose spin can be gathered on fewer atoms than ESR finds. A real centre that hops or tunnels between like distortions shows their average, and one on another of the host's sites may differ.", "approximate_point_group": "C1", "shells": [{"nucleus": "²⁵Mg", "count": 1, "role": "the defect's own", "place_Å": "-0.70 -0.74 1.25", "from_the_nearest_atom_with_the_most_spin_Å": 2.12, "neighbours": "6 O at 1.94 to 2.12 Å", "spin_on_each_atom": {"HSE06": -0.007, "DD-PBE0": -0.007, "r²SCAN": -0.007, "PBEsol": -0.005}, "spin_in_its_sphere_in_HSE06": {"s": -0.002, "p": -0.002, "d": -0.001}, "isotropic_a_MHz": {"HSE06": 1.9, "DD-PBE0": 1.9, "r²SCAN": 1.63, "PBEsol": 1.34}, "axial_b_MHz": {"HSE06": 0.13, "DD-PBE0": 0.14, "r²SCAN": 0.07, "PBEsol": 0.05}, "principal_values_in_HSE06_MHz": [2.15, 1.87, 1.67], "axis_of_b_in_HSE06": "0.97 0.00 0.23", "quadrupole_coupling_eQVzz/h_MHz": {"HSE06": -9.87, "DD-PBE0": -10.3, "r²SCAN": -8.46, "PBEsol": -6.96}, "η_in_HSE06": 0.74}, {"nucleus": "⁶⁹Ga", "count": 1, "role": "the defect's own", "place_Å": "0.70 0.74 -1.25", "from_the_nearest_atom_with_the_most_spin_Å": 4.24, "neighbours": "4 O at 1.81 to 1.85 Å", "spin_on_each_atom": {"HSE06": 0.0, "DD-PBE0": 0.0, "r²SCAN": -0.001, "PBEsol": 0.0}, "isotropic_a_MHz": {"HSE06": -1.48, "DD-PBE0": -0.97, "r²SCAN": -3.97, "PBEsol": -3.86}, "axial_b_MHz": {"HSE06": 0.14, "DD-PBE0": 0.14, "r²SCAN": 0.14, "PBEsol": 0.14}, "principal_values_in_HSE06_MHz": [-1.63, -1.6, -1.21], "axis_of_b_in_HSE06": "-0.34 -0.14 0.93", "quadrupole_coupling_eQVzz/h_MHz": {"HSE06": 17.6, "DD-PBE0": 17.9, "r²SCAN": 17.0, "PBEsol": 16.5}, "η_in_HSE06": 0.79}, {"nucleus": "¹⁷O", "count": 1, "role": "the one with the most spin in HSE06", "place_Å": "-1.04 0.86 2.61", "neighbours": "2 Al at 1.83 to 1.97 Å and 1 Mg at 2.12 Å", "spin_on_each_atom": {"HSE06": 0.805, "DD-PBE0": 0.864, "r²SCAN": 0.621, "PBEsol": 0.471}, "spin_in_its_sphere_in_HSE06": {"s": 0.012, "p": 0.647}, "isotropic_a_MHz": {"HSE06": -25.1, "DD-PBE0": -29.1, "r²SCAN": -37.9, "PBEsol": -9.35}, "core's_part_of_a_in_HSE06_MHz": 51.0, "axial_b_MHz": {"HSE06": -60.9, "DD-PBE0": -64.7, "r²SCAN": -47.4, "PBEsol": -34.7}, "principal_values_in_HSE06_MHz": [-147, 36.0, 35.4], "axis_of_b_in_HSE06": "1.00 -0.01 -0.06", "quadrupole_coupling_eQVzz/h_MHz": {"HSE06": -13.8, "DD-PBE0": -15.0, "r²SCAN": -10.0, "PBEsol": -6.68}, "η_in_HSE06": 0.3}, {"nucleus": "¹⁷O", "count": 1, "place_Å": "-1.02 -2.32 2.60", "from_the_nearest_atom_with_the_most_spin_Å": 3.18, "neighbours": "2 Al at 1.83 to 1.97 Å and 1 Mg at 2.10 Å", "spin_on_each_atom": {"HSE06": 0.803, "DD-PBE0": 0.862, "r²SCAN": 0.613, "PBEsol": 0.465}, "spin_in_its_sphere_in_HSE06": {"s": 0.012, "p": 0.646}, "isotropic_a_MHz": {"HSE06": -25.2, "DD-PBE0": -29.2, "r²SCAN": -37.4, "PBEsol": -9.5}, "core's_part_of_a_in_HSE06_MHz": 51.0, "axial_b_MHz": {"HSE06": -60.8, "DD-PBE0": -64.7, "r²SCAN": -46.8, "PBEsol": -34.3}, "principal_values_in_HSE06_MHz": [-147, 35.8, 35.2], "axis_of_b_in_HSE06": "1.00 0.00 -0.05", "quadrupole_coupling_eQVzz/h_MHz": {"HSE06": -13.8, "DD-PBE0": -14.9, "r²SCAN": -9.83, "PBEsol": -6.51}, "η_in_HSE06": 0.31}, {"nucleus": "¹⁷O", "count": 1, "place_Å": "1.08 -3.61 1.72", "from_the_nearest_atom_with_the_most_spin_Å": 5.03, "neighbours": "3 Al at 1.77 to 1.87 Å", "spin_on_each_atom": {"HSE06": 0.059, "DD-PBE0": 0.045, "r²SCAN": 0.076, "PBEsol": 0.076}, "spin_in_its_sphere_in_HSE06": {"s": 0.002, "p": 0.053}, "isotropic_a_MHz": {"HSE06": -5.35, "DD-PBE0": -5.55, "r²SCAN": -6.76, "PBEsol": -3.67}, "core's_part_of_a_in_HSE06_MHz": 4.32, "axial_b_MHz": {"HSE06": -5.36, "DD-PBE0": -4.28, "r²SCAN": -6.5, "PBEsol": -6.04}, "principal_values_in_HSE06_MHz": [-16.1, 0.02, 0.0], "axis_of_b_in_HSE06": "-0.65 0.38 0.66", "quadrupole_coupling_eQVzz/h_MHz": {"HSE06": 3.8, "DD-PBE0": 4.02, "r²SCAN": 3.17, "PBEsol": 2.93}, "η_in_HSE06": 0.38}, {"nucleus": "¹⁷O", "count": 1, "place_Å": "1.07 2.16 1.72", "from_the_nearest_atom_with_the_most_spin_Å": 2.63, "neighbours": "3 Al at 1.77 to 1.87 Å", "spin_on_each_atom": {"HSE06": 0.057, "DD-PBE0": 0.044, "r²SCAN": 0.075, "PBEsol": 0.076}, "spin_in_its_sphere_in_HSE06": {"s": 0.002, "p": 0.051}, "isotropic_a_MHz": {"HSE06": -5.13, "DD-PBE0": -5.37, "r²SCAN": -6.52, "PBEsol": -3.46}, "core's_part_of_a_in_HSE06_MHz": 4.17, "axial_b_MHz": {"HSE06": -5.17, "DD-PBE0": -4.14, "r²SCAN": -6.44, "PBEsol": -6.08}, "principal_values_in_HSE06_MHz": [-15.5, 0.05, 0.03], "axis_of_b_in_HSE06": "-0.65 -0.38 0.66", "quadrupole_coupling_eQVzz/h_MHz": {"HSE06": 3.81, "DD-PBE0": 4.03, "r²SCAN": 3.16, "PBEsol": 2.9}, "η_in_HSE06": 0.38}, {"nucleus": "²⁷Al", "count": 1, "place_Å": "-0.61 0.75 4.38", "from_the_nearest_atom_with_the_most_spin_Å": 1.83, "neighbours": "4 O at 1.73 to 1.83 Å", "spin_on_each_atom": {"HSE06": -0.003, "DD-PBE0": -0.003, "r²SCAN": -0.004, "PBEsol": -0.002}, "spin_in_its_sphere_in_HSE06": {"s": -0.003, "p": -0.005, "d": 0.001}, "isotropic_a_MHz": {"HSE06": -11.3, "DD-PBE0": -11.8, "r²SCAN": -10.1, "PBEsol": -7.66}, "axial_b_MHz": {"HSE06": 0.62, "DD-PBE0": 0.67, "r²SCAN": 0.38, "PBEsol": 0.29}, "principal_values_in_HSE06_MHz": [-12.1, -11.7, -10.0], "axis_of_b_in_HSE06": "0.03 0.08 1.00", "quadrupole_coupling_eQVzz/h_MHz": {"HSE06": 10.1, "DD-PBE0": 10.5, "r²SCAN": 8.59, "PBEsol": 7.92}, "η_in_HSE06": 0.38}, {"nucleus": "²⁷Al", "count": 1, "place_Å": "-0.61 -2.20 4.38", "from_the_nearest_atom_with_the_most_spin_Å": 3.56, "neighbours": "4 O at 1.73 to 1.83 Å", "spin_on_each_atom": {"HSE06": -0.004, "DD-PBE0": -0.003, "r²SCAN": -0.004, "PBEsol": -0.002}, "spin_in_its_sphere_in_HSE06": {"s": -0.003, "p": -0.005, "d": 0.001}, "isotropic_a_MHz": {"HSE06": -11.2, "DD-PBE0": -11.7, "r²SCAN": -9.94, "PBEsol": -7.51}, "axial_b_MHz": {"HSE06": 0.62, "DD-PBE0": 0.68, "r²SCAN": 0.38, "PBEsol": 0.3}, "principal_values_in_HSE06_MHz": [-12.0, -11.6, -9.94], "axis_of_b_in_HSE06": "0.02 -0.08 1.00", "quadrupole_coupling_eQVzz/h_MHz": {"HSE06": 10.4, "DD-PBE0": 10.8, "r²SCAN": 8.8, "PBEsol": 8.14}, "η_in_HSE06": 0.36}], "agreement_between_methods": {"about": "Each is against HSE06. The overlap is 1 − Σ|s − s′|/Σ(|s| + |s′|) over all atoms, and is 1 where their spins are the same. The counts and the mean are over the shells above that have a principal value of 5 MHz or more in HSE06, and the mean is of the changes' sizes, in the principal value whose axis lies nearest to that of HSE06's largest.", "DD-PBE0": {"overlap_of_the_atoms'_spins": 0.94, "shells_with_the_same_sign_of_a": "6 of 6", "same_strongest_shell": false, "mean_change_in_the_largest_principal_value_percent": 8}, "r²SCAN": {"overlap_of_the_atoms'_spins": 0.81, "shells_with_the_same_sign_of_a": "6 of 6", "same_strongest_shell": true, "mean_change_in_the_largest_principal_value_percent": 16}, "PBEsol": {"overlap_of_the_atoms'_spins": 0.67, "shells_with_the_same_sign_of_a": "6 of 6", "same_strongest_shell": true, "mean_change_in_the_largest_principal_value_percent": 27}}, "host_crystal": {"space_group": "C2/m", "primitive_cell_Å": ["0.0000 2.9100 0.0000", "-1.3533 0.0000 5.4554", "5.9045 -1.4550 -0.0128"], "supercell_matrix": [[4, -1, 0], [1, -1, -2], [3, 2, 1]], "nearest_image_Å": 12.9}, "run_times": ["a rough start in PBEsol or PBEsol+U, an HSE06 relaxation, and the couplings in HSE06 and then in the three other methods, in VASP (190 atoms): 4,827 s on 16 vCPUs (Intel Xeon)."]}